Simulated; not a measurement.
{"formula": "InSb", "space_group": "F-43m", "property": "Seebeck coefficient against doping and temperature", "of": {"carriers": "holes"}, "method": {"name": "Boltzmann equation at a constant relaxation time, on r²SCAN's bands with spin–orbit coupling and without rVV10", "program": "The DFT code and BoltzTraP2 26.3.1", "known_error": "In our tests on six undoped semimetals at 300 K, it had the wrong sign in four, and missed the measured coefficients by 9 to 177 μV/K. In our tests on 18 doped crystals with gaps under 1 eV in r²SCAN, it missed 76 measured coefficients by 24 μV/K in the median, and nine in ten by under 100."}, "notes": ["BoltzTraP2 interpolated the bands from 83 k-points that symmetry leaves distinct, and misses further points near the edges by about 2 meV.", "The undoped values hang on the gap, and the coefficient above all on the assumption that electrons and holes have the same relaxation time.", "Each mass is that of one parabolic band with as many holes and the same conductivity or Seebeck coefficient. Those are of the holes alone, and count the undoped crystal's own among them.", "While one sign of carrier conducts, the coefficient depends on how the relaxation time changes with energy, and not on its length. The second set of values has scattering in proportion to the density of states, which in doped crystals missed measurements by more, nearly always falling short, and sometimes had the wrong sign.", "Doping only moves the Fermi level in the static crystal's bands, which is crude at 10²¹ per cm³. Phonon drag and polarons are left out, and whether the crystal can be so doped or so heated isn't calculated.", "The remaining notes are on the crystal's structure and ground state.", "With spin–orbit coupling a gap in r²SCAN+rVV10 is usually too narrow, so it needn't be nearer the real one than the gap without."], "caution": "Some of these results are doubtful; see the notes after them.", "structure": {"cell": {"a": 6.522}, "sites": [["In", "4a", 0, 0, 0], ["Sb", "4c", 0.25, 0.25, 0.25]], "relaxed_in": "r²SCAN+rVV10", "starting_structure": "a measured one from the Crystallography Open Database"}, "values": {"net_doping_per_cm3": [1e+18, 1e+19, 1e+20, 1e+21], "seebeck_coefficient_microvolt_per_K": {"300 K": [21, 185, 72, null], "600 K": [-37, 164, 133, null], "900 K": [-66, 74, 178, 80]}, "seebeck_coefficient_with_scattering_by_density_of_states_microvolt_per_K": {"300 K": [-75, -172, 31, null], "600 K": [-36, -97, -53, null], "900 K": [-28, -59, -114, 20]}, "conductivity_over_relaxation_time_1e18_per_ohm_m_s": {"300 K": [0.29, 0.79, 7.0, null], "600 K": [0.86, 1.0, 6.8, null], "900 K": [1.7, 1.6, 6.6, 53]}, "undoped_seebeck_coefficient_microvolt_per_K": {"300 K": -66, "600 K": -64, "900 K": -80}, "undoped_seebeck_coefficient_with_scattering_by_density_of_states_microvolt_per_K": {"300 K": -37, "600 K": -26, "900 K": -25}, "undoped_conductivity_over_relaxation_time_1e18_per_ohm_m_s": {"300 K": 0.37, "600 K": 0.96, "900 K": 1.8}, "undoped_carriers_of_each_sign_per_cm3": {"300 K": 3.4e+17, "600 K": 1.4e+18, "900 K": 3.9e+18}, "fermi_level_below_the_valence_band_top_eV": {"300 K": [-0.05, 0.02, 0.15, null], "600 K": [-0.12, -0.04, 0.13, null], "900 K": [-0.18, -0.11, 0.1, 0.5]}, "conductivity_mass_in_electron_masses": {"300 K": [0.37, 0.37, 0.41, null], "600 K": [0.39, 0.39, 0.42, null], "900 K": [0.42, 0.42, 0.43, 0.53]}, "seebeck_mass_in_electron_masses": {"300 K": [0.47, 0.47, 0.54, null], "600 K": [0.51, 0.52, 0.56, null], "900 K": [0.56, 0.57, 0.61, 0.93]}, "highest_power_factor_over_relaxation_time_1e10_W_per_m_K2_s": {"300 K": 3.9, "600 K": 16, "900 K": 34}, "doping_at_that_power_factor_per_cm3": {"300 K": 9e+20, "600 K": 9e+20, "900 K": 1e+21}, "seebeck_coefficient_at_that_power_factor_microvolt_per_K": {"300 K": 28, "600 K": 55, "900 K": 80}, "with_a_coefficient_of_at_least_100_microvolt_per_K": {"highest_power_factor_over_relaxation_time_1e10_W_per_m_K2_s": {"300 K": 3.8, "600 K": 13, "900 K": 30}, "doping_at_that_power_factor_per_cm3": {"300 K": 5e+19, "600 K": 2e+20, "900 K": 5e+20}, "seebeck_coefficient_at_that_power_factor_microvolt_per_K": {"300 K": 104, "600 K": 101, "900 K": 100}}, "gap_of_these_bands_eV": 0.0}, "ground_state": {"method": "r²SCAN+rVV10", "program": "dft", "energy_above_hull_meV_per_atom": 0, "magnetic_order": "none"}, "notes_on_the_results": {"notes": ["The undoped crystal's own electrons and holes change the coefficient by 10 μV/K or more up to 10¹⁹ per cm³ at 300 K, up to 10¹⁹ at 600 K and up to 10¹⁹ at 900 K, and the second set's often at heavier doping and lower temperature too. Those values, of which some even have their sign reversed, hang on the gap, and on giving electrons and holes the same relaxation time. r²SCAN can close a real gap. HSE06 gives these bands a gap of 0.12 eV.", "The bands have next to no gap or overlap, against a gap of 0.12 eV without spin–orbit coupling. A narrow gap or an overlap can change much with the method, and these results with it.", "Within 0.3 eV of their top, the valence bands have maxima at Γ (one valley) and at Γ (one valley, 0.10 eV lower).", "A null Seebeck coefficient at one doping is where the Fermi level would lie over 0.5 eV beyond the gap, which wasn't calculated.", "The highest power factor is sought among the dopings of 10¹⁷ to 10²¹ per cm³ that give the coefficient the carriers' own sign, and leave the Fermi level within 0.5 eV of the gap. At 300, 600 and 900 K it is still rising at one of those limits. At 300, 600 and 900 K its coefficient is under 100 μV/K in size, so the carriers' own conduction of heat would leave a poor thermoelectric.", "The remaining notes are on the crystal's structure and ground state.", "In r²SCAN+rVV10, a gap as narrow as this crystal's is often half the real one, or less."]}, "run_times": {"this_property": ["r²SCAN single point, 2 runs (2 atoms): 2 s (5×5×5 k-mesh) and 2 s (8×8×8 k-mesh) on 4 vCPUs (Intel Xeon).", "r²SCAN single point with band energies, 3 runs (2 atoms, 7×7×7 k-mesh): from 2 s (bands at 2 k-points) to 3 s (bands at 72 k-points) on 4 vCPUs (Intel Xeon), summing to 7 s.", "r²SCAN+SOC single point with band energies, 4 runs (2 atoms, 7×7×7 k-mesh): from 7 s (bands at 7 k-points) to 15 s (bands at 51 k-points) on 4 vCPUs, summing to 40 s.", "BoltzTraP2, band interpolation and Boltzmann transport (2 atoms, 8 bands, 83 irreducible k-points): 13 s on 4 vCPUs (AMD EPYC).", "BoltzTraP2, band interpolation and search for valleys (2 atoms, 8 bands, 83 irreducible k-points): 17 s on 4 vCPUs (AMD EPYC).", "Together these used 5.4 vCPU-minutes."]}}